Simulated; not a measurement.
{"series": "Cu on C's site in diamond, at each charge, as a scatterer of heat", "what_changes": "the charge", "about": "These values are gathered from the members' own records, and the series may have further members that aren't given here. A pair of members is compared in the methods that have both. The methods disagree on it if two put it in opposite orders, each by more than any stated margin, and it's otherwise too close to tell if one is within that margin. Signs are counted likewise. A percentage is null where the mean size is within the margin. Agreement between methods doesn't show that they're right.", "quantities": [{"quantity": "the thermal resistivity that 1e20 defects per cm³ add at 300 K, in m K/kW", "methods_and_checks": ["Each value is from VASP's force constants in that method, our T-matrix for one defect, and phono3py's Boltzmann equation, with our own sum over the three lowest branches. HSE06 and PBEsol take part of their force constants from r²SCAN, so the three aren't independent. Scattering by free carriers is left out, and for dopants that give them the measured added resistivity is typically four times r²SCAN's. For other impurities r²SCAN's is typically off by a factor of 1.6, either way. Both missed our pass mark of 1.5. Defects nearly always lower the conductivity, so the tally of signs says little here."], "members": [{"member": "a charge of 0", "r²SCAN": 1.35, "HSE06": 1.25, "PBEsol": 1.33}, {"member": "a charge of −1", "note": "It's rough in r²SCAN, for a reason that its own record gives.", "r²SCAN": 1.99}]}, {"quantity": "the fall in the conductivity, as a mean over directions, at 300 K with 1e20 defects per cm³, in per cent", "methods_and_checks": ["Each value is from VASP's force constants in that method, our T-matrix for one defect, and phono3py's Boltzmann equation, with our own sum over the three lowest branches. HSE06 and PBEsol take part of their force constants from r²SCAN, so the three aren't independent. Scattering by free carriers is left out, and for dopants that give them the measured added resistivity is typically four times r²SCAN's. For other impurities r²SCAN's is typically off by a factor of 1.6, either way. Both missed our pass mark of 1.5. Defects nearly always lower the conductivity, so the tally of signs says little here."], "members": [{"member": "a charge of 0", "r²SCAN": 75.2, "HSE06": 75.8, "PBEsol": 74.8}, {"member": "a charge of −1", "note": "It's rough in r²SCAN, for a reason that its own record gives.", "r²SCAN": 81.7}]}, {"quantity": "the guest's mean stiffness against being moved alone, as a change in per cent from that of the atom that it replaces", "methods_and_checks": ["Each value is from VASP's force constants in that method, our T-matrix for one defect, and phono3py's Boltzmann equation, with our own sum over the three lowest branches. HSE06 and PBEsol take part of their force constants from r²SCAN, so the three aren't independent. Scattering by free carriers is left out, and for dopants that give them the measured added resistivity is typically four times r²SCAN's. For other impurities r²SCAN's is typically off by a factor of 1.6, either way. Both missed our pass mark of 1.5."], "members": [{"member": "a charge of 0", "r²SCAN": -31.0, "HSE06": -35.0, "PBEsol": -31.0}, {"member": "a charge of −1", "note": "It's rough in r²SCAN, for a reason that its own record gives.", "r²SCAN": -27.0}]}]}